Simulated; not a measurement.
{"material": "ZrGe on InP(110)", "family": "metallic compounds on III–V and II–VI semiconductors", "design": {"semiconductor": "InP", "face": "(110)", "contact": "ZrGe"}, "name": "ZrGe on InP(110)", "semiconductor": "InP", "semiconductor_face": "(110)", "contact": "ZrGe", "contact_structure": "FeB type", "contact_space_group": "Pnma", "spin": "none, so any magnetic order is left out", "terminating_element": null, "segregated_element": null, "method": "Periodic cells of alternating semiconductor and contact, each with two interfaces and its own orientation of the contact, which takes the strain. The learned potential PET-MAD chose each cell's endings and arrangement. Our DFT code then relaxed all but the semiconductor's middle in r²SCAN (PAW, 480 eV). A barrier joins r²SCAN's Fermi level to the bulk's HSE06 band edges through the electrostatic potential in that middle, with spin–orbit coupling in the valence edge. It and the interface energy are means of the cell's two interfaces. The interface energy is against the bulk semiconductor and the strained contact, whose strain energy is the learned potential's, at the chemical potentials given, which are in the middle of any range that is left free, and against the pure element for any added atoms. That with no reservoir has each cell at the potentials that favour it least, of those that the two crystals allow. A relaxation has settled once its forces are under 0.12 eV/Å and the next step promises under 0.03 eV, or once they are under 0.35 eV/Å and two steps have gained under 0.03 eV.", "check_against_measurements": {"summary": "This method failed its comparison with measurements on such contacts. Against 47 published barriers of cleanly laid contacts on III–V crystals, nearly all pure metals and two on an antimony-covered face, it was 0.30 eV off (root mean square), and 0.19 eV too low on average. The difference between two contacts on one crystal was 0.22 eV off, which is worse than the 0.17 eV of predicting none, though the difference between two semiconductors under one metal did beat that. These compounds, the ordered alloys and interface energies are unchecked. So these values are this method's, and aren't known to be a real contact's.", "properties": {}}, "notes": ["every interface is clean and at 0 K; the search lets the outer 3 to 4 Å of each crystal mix, which for a reactive metal can take up most or all of the contact, as that may be only 11 Å thick", "the search is short and can miss the lowest arrangement, and the barriers have no image lowering or band bending", "the k-mesh is shifted to leave out the zone's centre, so states at a band's very edge aren't sampled; a negative barrier means that the Fermi level lies in the band, and its size is rough", "VASP supplied the band edges' small steps from the k-mesh to the true extrema, and the spin–orbit shift"], "caution": "Some of these results are doubtful; see the notes after them.", "electron_barrier_eV": 0.3, "hole_barrier_eV": 1.03, "hse06_band_gap_eV": 1.34, "interface_energy_J_per_m2": 0.57, "interface_energy_with_no_reservoir_J_per_m2": 1.16, "values_are": "means over the cells", "cells_without_a_result": 0, "barrier_standard_error_eV": 0.26, "barrier_standard_error_is": "from these cells' scatter", "chemical_potentials_against_the_elements_eV": {"In": -0.38, "P": -0.38, "Zr": -0.88, "Ge": -0.88}, "cells": [{"contact_face": "(101)", "contact_strains_percent": [0.6, -6.5], "area_angstrom2": 98.6, "formula": "Ge36In52P52Zr46", "electron_barrier_eV": 0.57, "hole_barrier_eV": 0.77, "interface_energy_J_per_m2": 0.51, "k_mesh": [4, 2, 1], "largest_force_eV_per_angstrom": 0.077, "relaxation_settled": true, "thickest_mixed_layer_angstrom": 0.4, "contact_atoms": 82, "contact_atoms_over_3.6_angstrom_from_the_semiconductors": 54, "structure_from_the_learned_potential": {"lattice_angstrom": [[8.349, 0.0, 0.0], [0.0, 11.807, 0.0], [3.299, -3.96, 42.79]], "species": ["Ge", "Ge", "Ge", "Zr", "Zr", "Zr", "Ge", "Ge", "Ge", "Ge", "Ge", "Ge", "Ge", "Zr", "Zr", "Zr", "Ge", "Ge", "Zr", "Zr", "Zr", "Zr", "Zr", "Zr", "P", "P", "P", "Zr", "In", "P", "Zr", "In", "In", "In", "In", "P", "In", "P", "In", "P", "In", "P", "P", "P", "In", "In", "P", "P", "In", "In", "P", "P", "In", "In", "In", "In", "P", "P", "In", "In", "In", "In", "P", "P", "P", "P", "In", "In", "In", "In", "P", "P", "P", "P", "In", "In", "In", "In", "P", "P", "P", "P", "In", "In", "In", "In", "P", "P", "P", "P", "In", "In", "In", "In", "P", "P", "P", "P", "In", "In", "In", "In", "P", "P", "P", "P", "In", "P", "In", "In", "P", "In", "P", "P", "P", "In", "P", "In", "In", "P", "P", "In", "In", "In", "In", "Zr", "P", "Zr", "In", "P", "P", "P", "Zr", "Zr", "Zr", "Zr", "Zr", "Zr", "Ge", "Zr", "Ge", "Zr", "Zr", "Ge", "Ge", "Ge", "Ge", "Ge", "Ge", "Ge", "Zr", "Zr", "Zr", "Ge", "Ge", "Ge", "Zr", "Zr", "Zr", "Zr", "Zr", "Zr", "Ge", "Ge", "Ge", "Zr", "Zr", "Zr", "Ge", "Ge", "Ge", "Ge", "Ge", "Ge", "Zr", "Zr", "Zr", "Ge", "Ge", "Ge", "Zr", "Zr", "Zr", "Zr", "Zr", "Zr"], "cartesian_positions_angstrom": [[5.421, 2.43, -18.906], [5.442, 6.257, -18.923], [5.442, 10.251, -18.908], [3.559, 4.356, -18.899], [3.555, 8.281, -18.914], [3.557, 12.199, -18.899], [0.693, 4.35, -18.529], [0.708, 8.284, -18.466], [0.725, 12.203, -18.492], [2.094, 6.309, -17.626], [2.122, 2.39, -17.652], [2.129, 10.217, -17.524], [5.932, 4.337, -16.553], [7.676, 2.398, -17.188], [7.663, 6.279, -17.139], [7.686, 10.264, -17.048], [5.883, 8.296, -17.14], [5.868, 12.242, -17.06], [4.302, 6.354, -16.23], [4.27, 2.384, -16.121], [4.354, 10.254, -16.087], [1.552, 4.348, -15.659], [1.629, 8.184, -15.613], [1.636, 12.286, -15.732], [8.406, 2.398, -14.657], [8.488, 6.239, -14.528], [3.965, 8.212, -14.49], [6.539, 7.944, -14.335], [4.396, 4.487, -13.896], [3.875, 12.214, -14.434], [6.496, 0.78, -14.188], [8.358, 10.264, -14.072], [2.413, 2.493, -13.366], [2.571, 9.543, -12.769], [-0.087, 11.726, -11.508], [6.097, 1.337, -11.646], [8.377, 6.252, -11.622], [6.259, 7.636, -11.659], [4.323, 5.939, -11.506], [2.016, 1.368, -11.2], [4.032, -0.229, -11.395], [2.237, 7.418, -11.309], [-0.053, 4.501, -9.633], [8.386, 10.312, -9.376], [6.295, 8.867, -9.395], [6.261, 2.904, -9.555], [4.201, 10.276, -9.206], [4.223, 4.44, -9.417], [2.064, 3.079, -9.357], [2.114, 8.818, -9.2], [6.298, 1.527, -7.364], [6.278, 7.364, -7.323], [8.309, 5.832, -7.372], [8.357, 11.824, -7.307], [4.2, 11.878, -7.255], [4.207, 5.882, -7.307], [2.085, 1.523, -7.308], [2.069, 7.275, -7.213], [2.087, 2.952, -5.218], [2.087, 8.855, -5.218], [6.262, 2.952, -5.218], [6.262, 8.855, -5.218], [0.0, 10.331, -5.218], [0.0, 4.428, -5.218], [4.174, 10.331, -5.218], [4.174, 4.428, -5.218], [4.174, 5.904, -3.131], [4.174, 0.0, -3.131], [0.0, 5.904, -3.131], [0.0, 0.0, -3.131], [2.087, 1.476, -3.131], [2.087, 7.38, -3.131], [6.262, 1.476, -3.131], [6.262, 7.38, -3.131], [6.262, 8.855, -1.044], [6.262, 2.952, -1.044], [2.087, 8.855, -1.044], [2.087, 2.952, -1.044], [4.174, 4.428, -1.044], [4.174, 10.331, -1.044], [0.0, 4.428, -1.044], [0.0, 10.331, -1.044], [0.0, 0.0, 1.044], [0.0, 5.904, 1.044], [4.174, 0.0, 1.044], [4.174, 5.904, 1.044], [6.262, 7.38, 1.044], [6.262, 1.476, 1.044], [2.087, 7.38, 1.044], [2.087, 1.476, 1.044], [2.087, 2.952, 3.131], [2.087, 8.855, 3.131], [6.262, 2.952, 3.131], [6.262, 8.855, 3.131], [0.0, 10.331, 3.131], [0.0, 4.428, 3.131], [4.174, 10.331, 3.131], [4.174, 4.428, 3.131], [4.174, 5.904, 5.218], [4.174, 0.0, 5.218], [0.0, 5.904, 5.218], [0.0, 0.0, 5.218], [2.087, 1.476, 5.218], [2.087, 7.38, 5.218], [6.262, 1.476, 5.218], [6.262, 7.38, 5.218], [6.248, 2.96, 7.231], [4.142, 10.339, 7.31], [6.294, 8.968, 7.246], [2.09, 8.808, 7.389], [4.137, 4.366, 7.194], [2.046, 2.943, 7.316], [-0.012, 4.431, 7.319], [8.404, 10.409, 7.471], [6.119, 1.493, 9.288], [4.324, 5.714, 9.348], [6.352, 7.29, 9.123], [-0.022, 0.308, 9.496], [4.024, 11.808, 9.426], [2.265, 7.296, 9.54], [2.088, 1.698, 9.562], [8.458, 5.854, 9.447], [5.808, 3.667, 10.724], [5.953, 8.431, 11.284], [0.048, 4.347, 11.985], [1.892, 6.709, 12.073], [4.501, 6.292, 12.338], [1.828, 1.996, 12.235], [3.802, 10.296, 11.778], [4.395, 2.282, 12.393], [-0.117, 12.106, 12.436], [-0.032, 8.295, 12.572], [6.742, 6.361, 13.626], [6.743, 2.252, 13.508], [6.814, 10.234, 13.574], [4.012, 4.327, 13.983], [4.099, 8.274, 14.023], [4.067, 12.225, 14.12], [2.504, 6.319, 14.96], [0.684, 4.337, 14.963], [2.491, 2.362, 15.039], [0.697, 12.161, 15.052], [0.69, 8.278, 15.104], [2.432, 10.218, 14.485], [6.236, 4.29, 15.422], [6.246, 8.264, 15.56], [6.265, 12.192, 15.532], [7.647, 6.275, 16.397], [7.654, 2.36, 16.368], [7.672, 10.23, 16.438], [4.812, 6.271, 16.81], [4.805, 2.355, 16.816], [4.806, 10.232, 16.802], [2.929, 4.328, 16.813], [2.924, 12.132, 16.824], [2.95, 8.305, 16.81], [1.456, 10.211, 18.04], [1.466, 2.347, 17.945], [1.474, 6.303, 17.954], [7.118, 12.207, 18.332], [7.118, 4.313, 18.299], [7.123, 8.249, 18.343], [5.63, 10.226, 19.459], [5.629, 2.36, 19.464], [5.643, 6.277, 19.462], [3.755, 12.198, 19.487], [3.757, 4.329, 19.472], [3.766, 8.239, 19.486], [0.944, 12.202, 19.887], [0.947, 4.326, 19.866], [0.951, 8.232, 19.905], [2.373, 10.206, 20.806], [2.366, 2.369, 20.793], [2.374, 6.284, 20.826], [7.906, 10.218, 21.208], [7.905, 2.369, 21.207], [7.909, 6.274, 21.224], [6.04, 12.197, 21.233], [6.028, 4.324, 21.224], [6.038, 8.242, 21.237], [4.553, 10.218, 22.354], [4.543, 2.365, 22.359], [4.551, 6.278, 22.39], [1.862, 12.19, 22.654], [1.852, 4.311, 22.735], [1.848, 8.267, 22.746]]}, "structure_relaxed_in_r2scan": {"lattice_angstrom": [[8.349, 0.0, 0.0], [0.0, 11.807, 0.0], [3.301, -3.972, 42.841]], "species": ["Ge", "Ge", "Ge", "Zr", "Zr", "Zr", "Ge", "Ge", "Ge", "Ge", "Ge", "Ge", "Ge", "Zr", "Zr", "Zr", "Ge", "Ge", "Zr", "Zr", "Zr", "Zr", "Zr", "Zr", "P", "P", "P", "Zr", "In", "P", "Zr", "In", "In", "In", "In", "P", "In", "P", "In", "P", "In", "P", "P", "P", "In", "In", "P", "P", "In", "In", "P", "P", "In", "In", "In", "In", "P", "P", "In", "In", "In", "In", "P", "P", "P", "P", "In", "In", "In", "In", "P", "P", "P", "P", "In", "In", "In", "In", "P", "P", "P", "P", "In", "In", "In", "In", "P", "P", "P", "P", "In", "In", "In", "In", "P", "P", "P", "P", "In", "In", "In", "In", "P", "P", "P", "P", "In", "P", "In", "In", "P", "In", "P", "P", "P", "In", "P", "In", "In", "P", "P", "In", "In", "In", "In", "Zr", "P", "Zr", "In", "P", "P", "P", "Zr", "Zr", "Zr", "Zr", "Zr", "Zr", "Ge", "Zr", "Ge", "Zr", "Zr", "Ge", "Ge", "Ge", "Ge", "Ge", "Ge", "Ge", "Zr", "Zr", "Zr", "Ge", "Ge", "Ge", "Zr", "Zr", "Zr", "Zr", "Zr", "Zr", "Ge", "Ge", "Ge", "Zr", "Zr", "Zr", "Ge", "Ge", "Ge", "Ge", "Ge", "Ge", "Zr", "Zr", "Zr", "Ge", "Ge", "Ge", "Zr", "Zr", "Zr", "Zr", "Zr", "Zr"], "cartesian_positions_angstrom": [[5.44, 2.422, -18.926], [5.451, 6.308, -18.942], [5.443, 10.264, -18.932], [3.594, 4.368, -18.897], [3.554, 8.306, -18.951], [3.56, 12.218, -18.936], [0.685, 4.372, -18.562], [0.69, 8.294, -18.488], [0.691, 12.219, -18.51], [2.125, 6.325, -17.652], [2.13, 2.402, -17.675], [2.148, 10.242, -17.536], [5.939, 4.353, -16.51], [7.681, 2.442, -17.22], [7.663, 6.282, -17.178], [7.68, 10.271, -17.063], [5.868, 8.282, -17.168], [5.86, 12.283, -17.132], [4.287, 6.37, -16.181], [4.248, 2.396, -16.097], [4.379, 10.286, -16.097], [1.557, 4.35, -15.688], [1.63, 8.179, -15.654], [1.617, 12.307, -15.735], [8.403, 2.434, -14.666], [8.467, 6.247, -14.578], [3.956, 8.279, -14.475], [6.516, 7.925, -14.354], [4.439, 4.484, -13.882], [3.861, 12.201, -14.418], [6.491, 0.793, -14.26], [8.325, 10.258, -14.094], [2.423, 2.484, -13.386], [2.487, 9.535, -12.747], [-0.074, 11.722, -11.529], [6.106, 1.326, -11.674], [8.351, 6.253, -11.53], [6.257, 7.641, -11.658], [4.323, 5.93, -11.496], [2.035, 1.373, -11.216], [4.027, -0.259, -11.416], [2.223, 7.388, -11.317], [-0.053, 4.468, -9.599], [8.39, 10.31, -9.384], [6.296, 8.875, -9.385], [6.266, 2.873, -9.556], [4.195, 10.275, -9.21], [4.233, 4.428, -9.416], [2.077, 3.069, -9.357], [2.117, 8.8, -9.211], [6.295, 1.517, -7.36], [6.277, 7.368, -7.32], [8.306, 5.832, -7.368], [8.358, 11.82, -7.312], [4.199, 11.873, -7.257], [4.21, 5.881, -7.311], [2.085, 1.516, -7.307], [2.067, 7.275, -7.213], [2.087, 2.952, -5.218], [2.087, 8.855, -5.218], [6.262, 2.952, -5.218], [6.262, 8.855, -5.218], [0.0, 10.331, -5.218], [0.0, 4.428, -5.218], [4.174, 10.331, -5.218], [4.174, 4.428, -5.218], [4.174, 5.904, -3.131], [4.174, 0.0, -3.131], [0.0, 5.904, -3.131], [0.0, 0.0, -3.131], [2.087, 1.476, -3.131], [2.087, 7.38, -3.131], [6.262, 1.476, -3.131], [6.262, 7.38, -3.131], [6.262, 8.855, -1.044], [6.262, 2.952, -1.044], [2.087, 8.855, -1.044], [2.087, 2.952, -1.044], [4.174, 4.428, -1.044], [4.174, 10.331, -1.044], [0.0, 4.428, -1.044], [0.0, 10.331, -1.044], [0.0, 0.0, 1.044], [0.0, 5.904, 1.044], [4.174, 0.0, 1.044], [4.174, 5.904, 1.044], [6.262, 7.38, 1.044], [6.262, 1.476, 1.044], [2.087, 7.38, 1.044], [2.087, 1.476, 1.044], [2.087, 2.952, 3.131], [2.087, 8.855, 3.131], [6.262, 2.952, 3.131], [6.262, 8.855, 3.131], [0.0, 10.331, 3.131], [0.0, 4.428, 3.131], [4.174, 10.331, 3.131], [4.174, 4.428, 3.131], [4.174, 5.904, 5.218], [4.174, 0.0, 5.218], [0.0, 5.904, 5.218], [0.0, 0.0, 5.218], [2.087, 1.476, 5.218], [2.087, 7.38, 5.218], [6.262, 1.476, 5.218], [6.262, 7.38, 5.218], [6.245, 2.95, 7.235], [4.131, 10.325, 7.303], [6.284, 8.959, 7.246], [2.091, 8.774, 7.394], [4.14, 4.368, 7.196], [2.049, 2.952, 7.302], [-0.014, 4.43, 7.321], [8.408, 10.372, 7.433], [6.13, 1.459, 9.28], [4.334, 5.686, 9.373], [6.34, 7.29, 9.133], [0.003, 0.316, 9.375], [4.028, 11.795, 9.407], [2.259, 7.291, 9.576], [2.091, 1.699, 9.555], [8.454, 5.845, 9.462], [5.893, 3.647, 10.684], [5.946, 8.41, 11.299], [0.074, 4.345, 12.005], [1.887, 6.72, 12.149], [4.514, 6.282, 12.318], [1.842, 1.977, 12.245], [3.787, 10.295, 11.761], [4.404, 2.342, 12.366], [-0.107, 12.122, 12.494], [-0.03, 8.336, 12.578], [6.755, 6.387, 13.632], [6.737, 2.255, 13.554], [6.798, 10.231, 13.605], [3.984, 4.354, 13.984], [4.12, 8.288, 13.996], [4.08, 12.244, 14.066], [2.513, 6.356, 15.029], [0.692, 4.345, 14.965], [2.498, 2.347, 15.054], [0.697, 12.161, 15.086], [0.687, 8.316, 15.13], [2.429, 10.235, 14.462], [6.216, 4.318, 15.427], [6.237, 8.276, 15.579], [6.233, 12.205, 15.549], [7.68, 6.286, 16.409], [7.67, 2.367, 16.378], [7.678, 10.243, 16.462], [4.812, 6.286, 16.841], [4.809, 2.379, 16.835], [4.777, 10.239, 16.801], [2.926, 4.334, 16.826], [2.92, 12.179, 16.837], [2.934, 8.295, 16.827], [1.47, 10.227, 18.051], [1.458, 2.369, 18.0], [1.471, 6.296, 18.002], [7.114, 12.216, 18.334], [7.112, 4.323, 18.292], [7.118, 8.258, 18.345], [5.637, 10.238, 19.461], [5.639, 2.364, 19.485], [5.646, 6.288, 19.491], [3.77, 12.2, 19.497], [3.765, 4.328, 19.481], [3.776, 8.262, 19.496], [0.929, 12.207, 19.904], [0.92, 4.33, 19.899], [0.938, 8.25, 19.919], [2.39, 10.22, 20.828], [2.385, 2.37, 20.814], [2.404, 6.292, 20.832], [7.9, 10.228, 21.242], [7.898, 2.363, 21.24], [7.904, 6.289, 21.251], [6.037, 12.197, 21.278], [6.025, 4.331, 21.238], [6.028, 8.258, 21.254], [4.554, 10.228, 22.4], [4.55, 2.37, 22.395], [4.558, 6.286, 22.44], [1.854, 12.195, 22.68], [1.86, 4.332, 22.724], [1.853, 8.256, 22.738]]}}, {"contact_face": "(010)", "contact_strains_percent": [1.8, -5.5], "area_angstrom2": 73.9, "formula": "Ge29In33P37Zr32", "electron_barrier_eV": 0.04, "hole_barrier_eV": 1.3, "interface_energy_J_per_m2": 0.64, "k_mesh": [4, 4, 1], "largest_force_eV_per_angstrom": 0.106, "relaxation_settled": true, "thickest_mixed_layer_angstrom": 1.3, "contact_atoms": 61, "contact_atoms_over_3.6_angstrom_from_the_semiconductors": 41, "structure_from_the_learned_potential": {"lattice_angstrom": [[4.174, 5.904, 0.0], [-8.349, 5.904, 0.0], [2.418, 1.996, 39.672]], "species": ["Zr", "Ge", "Zr", "Zr", "Zr", "Ge", "Ge", "Ge", "Zr", "Zr", "Ge", "Zr", "Zr", "Ge", "P", "Ge", "P", "P", "P", "In", "In", "In", "In", "In", "P", "P", "In", "P", "P", "P", "In", "P", "In", "In", "In", "In", "In", "P", "P", "P", "In", "In", "In", "P", "P", "P", "In", "In", "In", "P", "P", "P", "In", "In", "In", "P", "P", "P", "In", "In", "In", "P", "P", "P", "In", "In", "In", "P", "P", "P", "P", "In", "In", "P", "In", "P", "P", "In", "In", "In", "P", "P", "Ge", "P", "P", "P", "Zr", "Zr", "Zr", "Ge", "Zr", "Ge", "Ge", "Zr", "Zr", "Ge", "Ge", "Zr", "Zr", "Zr", "Zr", "Zr", "Zr", "Ge", "Ge", "Ge", "Ge", "Ge", "Ge", "Ge", "Ge", "Zr", "Zr", "Zr", "Zr", "Zr", "Zr", "Zr", "Zr", "Ge", "Ge", "Ge", "Ge", "Ge", "Ge", "Ge", "Ge", "Zr", "Zr", "Zr", "Zr"], "cartesian_positions_angstrom": [[-4.073, 10.407, -15.977], [1.654, 5.057, -15.974], [-5.163, 6.738, -15.91], [-1.023, 3.721, -15.828], [0.105, 7.445, -15.828], [-3.771, 4.46, -15.809], [-2.575, 8.012, -15.774], [0.469, 1.473, -15.698], [1.946, 3.134, -13.985], [2.659, 6.648, -13.974], [0.174, 5.272, -13.894], [-1.585, 9.677, -13.881], [-2.457, 6.111, -13.827], [-2.926, 3.194, -13.74], [-4.198, 10.343, -13.375], [-5.342, 6.444, -13.227], [-1.965, 7.956, -11.902], [-6.617, 7.738, -11.716], [-2.151, 1.614, -11.534], [-3.745, 5.068, -11.527], [-0.159, 6.159, -11.404], [-0.046, 0.069, -11.293], [-2.143, 8.793, -9.491], [2.102, 3.018, -9.458], [-0.005, 4.514, -9.435], [-4.154, 10.347, -9.322], [-1.999, 2.935, -9.328], [-4.174, 4.286, -9.223], [-6.258, 7.424, -7.367], [-2.093, 7.38, -7.352], [-0.004, 5.907, -7.287], [2.111, 7.346, -7.284], [-4.182, 5.939, -7.266], [-8.315, 5.923, -7.246], [-2.087, 8.855, -5.218], [-6.262, 8.855, -5.218], [-2.087, 2.952, -5.218], [-4.174, 4.428, -5.218], [-4.174, 10.331, -5.218], [0.0, 4.428, -5.218], [-4.174, 5.904, -3.131], [-4.174, 11.807, -3.131], [0.0, 5.904, -3.131], [-2.087, 7.38, -3.131], [-6.262, 7.38, -3.131], [2.087, 7.38, -3.131], [-2.087, 8.855, -1.044], [-6.262, 8.855, -1.044], [-2.087, 2.952, -1.044], [-4.174, 4.428, -1.044], [-4.174, 10.331, -1.044], [0.0, 4.428, -1.044], [-4.174, 5.904, 1.044], [-8.349, 5.904, 1.044], [0.0, 5.904, 1.044], [-2.087, 7.38, 1.044], [-6.262, 7.38, 1.044], [2.087, 7.38, 1.044], [-2.087, 8.855, 3.131], [-6.262, 8.855, 3.131], [-2.087, 2.952, 3.131], [-4.174, 4.428, 3.131], [-4.174, 10.331, 3.131], [0.0, 4.428, 3.131], [-4.174, 5.904, 5.218], [-8.349, 5.904, 5.218], [0.0, 5.904, 5.218], [-2.087, 7.38, 5.218], [-6.262, 7.38, 5.218], [2.087, 7.38, 5.218], [-4.158, 4.317, 7.232], [2.09, 3.016, 7.247], [-2.153, 8.872, 7.302], [-4.205, 10.4, 7.327], [-2.091, 2.88, 7.352], [-0.031, 4.445, 7.366], [-6.024, 7.106, 9.106], [-0.079, 0.302, 9.233], [-0.092, 6.09, 9.353], [-3.898, 5.613, 9.373], [-2.197, 7.561, 9.481], [-2.124, 1.733, 9.754], [-5.298, 8.901, 10.53], [-4.075, 11.063, 11.572], [0.969, 2.95, 11.598], [-4.248, 4.283, 11.676], [-1.648, 3.511, 11.85], [-2.72, 8.755, 11.888], [1.553, 5.561, 11.921], [-1.221, 6.359, 11.913], [-5.977, 6.451, 11.951], [-1.63, 1.543, 13.746], [-4.642, 8.094, 13.792], [-3.236, 5.748, 13.815], [-0.106, 8.06, 13.822], [-0.428, 5.1, 13.928], [-5.853, 4.477, 13.955], [-4.304, 10.986, 14.092], [0.984, 2.836, 14.132], [-1.668, 3.504, 15.858], [-5.809, 6.486, 15.886], [1.427, 5.826, 15.876], [-2.779, 8.71, 15.897], [-0.084, 1.143, 15.988], [-4.246, 4.086, 15.853], [-5.519, 9.434, 16.0], [-1.363, 6.483, 15.828], [-0.43, 5.076, 17.85], [-4.594, 8.007, 17.89], [-1.716, 1.563, 17.896], [-5.882, 4.499, 17.863], [-4.298, 10.984, 17.938], [-0.143, 8.018, 17.843], [0.973, 2.821, 17.928], [-3.195, 5.748, 17.842], [-1.649, 3.532, 19.856], [-5.823, 6.471, 19.85], [1.406, 5.787, 19.869], [-2.756, 8.73, 19.847], [-0.071, 1.149, 19.901], [-4.247, 4.085, 19.846], [-5.532, 9.433, 19.872], [-1.358, 6.472, 19.844], [-0.447, 5.08, 21.85], [-4.59, 8.041, 21.817], [-1.744, 1.558, 21.842], [-5.877, 4.498, 21.811], [-4.318, 10.952, 21.849], [-0.148, 8.024, 21.855], [0.999, 2.857, 21.84], [-3.203, 5.755, 21.85]]}, "structure_relaxed_in_r2scan": {"lattice_angstrom": [[4.174, 5.904, 0.0], [-8.349, 5.904, 0.0], [2.41, 1.964, 39.712]], "species": ["Zr", "Ge", "Zr", "Zr", "Zr", "Ge", "Ge", "Ge", "Zr", "Zr", "Ge", "Zr", "Zr", "Ge", "P", "Ge", "P", "P", "P", "In", "In", "In", "In", "In", "P", "P", "In", "P", "P", "P", "In", "P", "In", "In", "In", "In", "In", "P", "P", "P", "In", "In", "In", "P", "P", "P", "In", "In", "In", "P", "P", "P", "In", "In", "In", "P", "P", "P", "In", "In", "In", "P", "P", "P", "In", "In", "In", "P", "P", "P", "P", "In", "In", "P", "In", "P", "P", "In", "In", "In", "P", "P", "Ge", "P", "P", "P", "Zr", "Zr", "Zr", "Ge", "Zr", "Ge", "Ge", "Zr", "Zr", "Ge", "Ge", "Zr", "Zr", "Zr", "Zr", "Zr", "Zr", "Ge", "Ge", "Ge", "Ge", "Ge", "Ge", "Ge", "Ge", "Zr", "Zr", "Zr", "Zr", "Zr", "Zr", "Zr", "Zr", "Ge", "Ge", "Ge", "Ge", "Ge", "Ge", "Ge", "Ge", "Zr", "Zr", "Zr", "Zr"], "cartesian_positions_angstrom": [[-4.082, 10.422, -15.976], [1.649, 5.072, -15.984], [-5.157, 6.811, -15.872], [-1.023, 3.792, -15.891], [0.109, 7.488, -15.859], [-3.782, 4.505, -15.827], [-2.543, 8.025, -15.832], [0.416, 1.521, -15.764], [1.906, 3.125, -13.987], [2.677, 6.642, -13.952], [0.171, 5.291, -13.924], [-1.603, 9.695, -13.891], [-2.439, 6.152, -13.833], [-2.913, 3.212, -13.787], [-4.221, 10.318, -13.372], [-5.337, 6.406, -13.219], [-1.913, 8.035, -11.931], [-6.64, 7.719, -11.724], [-2.167, 1.548, -11.502], [-3.655, 5.107, -11.519], [-0.218, 6.131, -11.419], [-0.048, 0.03, -11.285], [-2.116, 8.775, -9.501], [2.08, 3.011, -9.475], [-0.024, 4.498, -9.427], [-4.151, 10.314, -9.309], [-2.02, 2.914, -9.334], [-4.176, 4.286, -9.234], [-6.26, 7.422, -7.357], [-2.094, 7.381, -7.332], [-0.01, 5.898, -7.304], [2.105, 7.342, -7.268], [-4.18, 5.928, -7.287], [-8.318, 5.917, -7.263], [-2.087, 8.855, -5.218], [-6.262, 8.855, -5.218], [-2.087, 2.952, -5.218], [-4.174, 4.428, -5.218], [-4.174, 10.331, -5.218], [0.0, 4.428, -5.218], [-4.174, 5.904, -3.131], [-4.174, 11.807, -3.131], [0.0, 5.904, -3.131], [-2.087, 7.38, -3.131], [-6.262, 7.38, -3.131], [2.087, 7.38, -3.131], [-2.087, 8.855, -1.044], [-6.262, 8.855, -1.044], [-2.087, 2.952, -1.044], [-4.174, 4.428, -1.044], [-4.174, 10.331, -1.044], [0.0, 4.428, -1.044], [-4.174, 5.904, 1.044], [-8.349, 5.904, 1.044], [0.0, 5.904, 1.044], [-2.087, 7.38, 1.044], [-6.262, 7.38, 1.044], [2.087, 7.38, 1.044], [-2.087, 8.855, 3.131], [-6.262, 8.855, 3.131], [-2.087, 2.952, 3.131], [-4.174, 4.428, 3.131], [-4.174, 10.331, 3.131], [0.0, 4.428, 3.131], [-4.174, 5.904, 5.218], [-8.349, 5.904, 5.218], [0.0, 5.904, 5.218], [-2.087, 7.38, 5.218], [-6.262, 7.38, 5.218], [2.087, 7.38, 5.218], [-4.156, 4.32, 7.224], [2.106, 3.011, 7.268], [-2.155, 8.873, 7.31], [-4.198, 10.414, 7.322], [-2.074, 2.902, 7.347], [-0.011, 4.468, 7.369], [-5.988, 7.074, 9.072], [-0.054, 0.318, 9.236], [-0.043, 6.144, 9.355], [-3.853, 5.574, 9.409], [-2.206, 7.568, 9.492], [-2.073, 1.795, 9.726], [-5.317, 8.927, 10.506], [-4.073, 11.087, 11.559], [0.962, 2.976, 11.601], [-4.327, 4.266, 11.762], [-1.659, 3.495, 11.889], [-2.733, 8.779, 11.91], [1.554, 5.524, 11.918], [-1.246, 6.332, 11.922], [-5.981, 6.487, 11.904], [-1.676, 1.536, 13.79], [-4.61, 8.054, 13.818], [-3.228, 5.718, 13.836], [-0.123, 8.05, 13.825], [-0.428, 5.099, 13.931], [-5.869, 4.496, 13.975], [-4.308, 10.969, 14.046], [0.957, 2.8, 14.112], [-1.651, 3.508, 15.878], [-5.802, 6.475, 15.888], [1.422, 5.808, 15.859], [-2.778, 8.724, 15.913], [-0.088, 1.119, 15.955], [-4.242, 4.066, 15.87], [-5.532, 9.402, 15.948], [-1.374, 6.484, 15.864], [-0.411, 5.067, 17.854], [-4.586, 7.992, 17.882], [-1.747, 1.559, 17.883], [-5.909, 4.514, 17.89], [-4.332, 10.961, 17.892], [-0.174, 8.023, 17.877], [0.972, 2.774, 17.909], [-3.195, 5.725, 17.87], [-1.621, 3.526, 19.841], [-5.798, 6.485, 19.868], [1.398, 5.789, 19.848], [-2.772, 8.748, 19.87], [-0.061, 1.112, 19.886], [-4.227, 4.068, 19.863], [-5.543, 9.426, 19.883], [-1.383, 6.478, 19.869], [-0.436, 5.073, 21.847], [-4.584, 8.036, 21.878], [-1.752, 1.58, 21.836], [-5.895, 4.501, 21.824], [-4.344, 10.954, 21.859], [-0.168, 8.017, 21.862], [0.988, 2.813, 21.842], [-3.202, 5.738, 21.852]]}}], "notes_on_the_results": {"notes": ["in cell 2 the two interfaces together are rich in the semiconductor's anions, as the search could choose among a face's endings and add atoms; a real contact with fewer to draw on could have another barrier", "at electron barriers under 0.09 eV the Fermi level is inside r²SCAN's own conduction band, whose electrons may hold the barrier up", "the search could add or remove atoms at the chemical potentials given, as if from a reservoir, and the interface energy includes what that gained; had the two crystals been their only source, with pure elements left over, the same cells would give 1.16 J/m², or less if those elements reacted in turn"]}, "run_times": ["structure search with the learned potential PET-MAD, 2 runs (131 to 186 atoms): 837 to 1,016 s each on 16 vCPUs (AMD EPYC).", "r²SCAN relaxation in our DFT code, 2 runs (131 to 186 atoms): 226 to 230 s each on 16 vCPUs (AMD EPYC, Intel Xeon).", "r²SCAN single point in our DFT code (186 atoms): 313 s on 60 vCPUs (Intel Xeon).", "r²SCAN single point in our DFT code (131 atoms): 195 s on 16 vCPUs (AMD EPYC)."]}